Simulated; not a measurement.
{"formula": "CoPt", "space_group": "C2/m", "property": "optical response and colour of a metal", "method": {"name": "r²SCAN", "program": "dft", "known_error": "In our tests on 21 metals, its reflectance near 633 nm missed the measured one by 4 percentage points in the median, but by 19 to 28 in copper, TiN and AuAl₂, and in an earlier test by 38 in VN."}, "notes": ["The spectrum is that of independent particles, without local fields or spin–orbit coupling. The free electrons' damping isn't calculated, but taken as 0.1 eV. The transitions between bands are smeared by 0.1 eV, and their lifetimes, which would smooth peaks and dips, are left out.", "A reflectance is a flat surface's at normal incidence, and the colour is that of its mirror reflection in daylight. They and ε are means over polarisations. The film is free-standing and has that mean ε, and the sunlight is AM1.5G. The sphere is far smaller than the wavelength, and a value for a range is a mean over photon energy.", "These are the figures of the magnetic order that is given, and can change much with that order. The plasma energy and colour can be far off if the moments are false.", "The lowest plasmon is taken as the first energy at which ε₁ rises through zero with an ε₂ under 2, or under 5 if that zero is sharp.", "The remaining notes are on the crystal's structure and ground state.", "r²SCAN puts the magnetic metals Cr, Fe and Co too low in energy beside many of their compounds, so one that has been made can seem unstable, most of all where that element is among its competing phases.", "r²SCAN can give a metal moments that are too large, or that the real one lacks, and can choose the wrong order."], "caution": "The crystal's structure or ground state is in some doubt; see the notes after the results.", "values": {"unscreened_plasma_energy_of_free_electrons_eV": 6.07, "least_unscreened_plasma_energy_over_polarisations_eV": 5.57, "polarisation_of_plasmon_and_onset": "in the direction in which the crystal conducts best", "lowest_plasmon_eV": null, "interband_onset_eV": null, "reflectance_percent": {"450 nm": 61, "550 nm": 66, "633 nm": 68, "650 nm": 68}, "permittivity_at_633_nm": {"ε1": -13, "ε2": 28}, "interband_ε2": {"0.5 eV": 63, "0.75 eV": 54, "1 eV": 48, "1.25 eV": 44, "1.5 eV": 41, "2 eV": 27, "3 eV": 15, "5 eV": 6.4}, "plasmonic_quality_−ε1/ε2_at_633_nm": 0.45, "colour_CIELAB": {"L*": 85, "a*": 0, "b*": 4, "C*": 4}, "sunlight_absorbed_by_an_opaque_piece_percent": 31, "daylight_through_a_10_nm_film_percent": 17, "width_of_hyperbolic_range_eV": 0.0, "absorption_of_a_small_sphere_in_water_um2_per_um3": {"400 to 700 nm": 12, "700 to 1350 nm": 3.3}, "mean_interband_ε2_from_800_to_2500_nm": 49}, "structure": {"cell": {"a": 9.505, "b": 2.678, "c": 4.575, "beta": 114.11}, "sites": [["Co", "4i", 0.1347, 0, 0.309], ["Pt", "4i", 0.3827, 0, 0.2011]], "relaxed_in": "r²SCAN", "starting_structure": "a calculated one from the Alexandria database"}, "ground_state": {"method": "r²SCAN", "program": "dft", "energy_above_hull_meV_per_atom": 54, "magnetic_order": "ferromagnetic"}, "notes_on_the_results": {"notes": ["The free electrons' plasma energy is 6.07 eV (6.9 along b, 5.6 at 46° from c and 5.6 at 22° from a). The plasmon is given for light polarised in the direction in which the crystal conducts best. That polarisation's ε₁ first rises through zero at 7.11 eV, but with an ε₂ of 3.7 that is too damped to count as a plasmon. With such a loss a zero counts only if its width is under a fifth of its energy, and this one's width is 4.01 eV. That polarisation has no plasmon up to 24 eV.", "For light polarised in the direction in which the crystal conducts best, the ε₂ of the transitions between bands is already over 1 at 0.3 eV, the lowest energy that is looked at, so no onset is given.", "At 633 nm, depending on the polarisation, the reflectance runs from 63 to 71%, a contrast of 7 points by the unrounded values.", "The absorption of a small sphere of it in water has no strong, clear peak between 0.5 and 5 eV, but rises to 83 μm² per μm³ by 5 eV. The sphere's plasmon needs ε₁ near −3.5 and a small ε₂.", "From 7.11 eV to 8 eV, the highest that is looked at, ε₁ is negative for one polarisation and positive for another. But to count as hyperbolic it has to be larger in size than ε₂ in both, and no such range is 0.05 eV wide. Within that stretch it comes nearest at 7.33 eV, where ε is −0.28 + 3.8i nearly perpendicular to the ab plane and 0.29 + 4.0i along b.", "The remaining notes are on the crystal's structure and ground state.", "Another structure of this formula, a measured one (COD 1525472) in space group P4/mmm, lies 52 meV per atom below the crystal."]}, "run_times": {"this_property": ["r²SCAN single point with independent-particle optics (4 atoms, 4,320 k-points, 2,160-point k-mesh for the optics, 77 bands, k·p interpolation between the k-points, spin-polarised): 96 s on 16 vCPUs (AMD EPYC)."]}}